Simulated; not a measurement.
{"material": "Hf₂Si on AlN(0001)", "family": "contacts to nitride semiconductors", "design": {"semiconductor": "AlN", "face": "(0001)", "contact": "Hf2Si"}, "name": "Hf₂Si on AlN(0001)", "semiconductor": "AlN", "semiconductor_face": "(0001)", "contact": "Hf2Si", "contact_structure": "CuAl₂ type", "contact_space_group": "I4/mcm", "spin": "none, so any magnetic order is left out", "terminating_element": null, "segregated_element": null, "method": "Periodic cells of alternating semiconductor and contact, each with two interfaces and its own orientation of the contact, which takes the strain. The learned potential PET-MAD chose each cell's endings and arrangement. Our DFT code then relaxed all but the semiconductor's middle in r²SCAN (PAW, 480 eV). A barrier joins r²SCAN's Fermi level to the bulk's HSE06 band edges through the electrostatic potential in that middle, with spin–orbit coupling in the valence edge. It is the named face's, and the interface energy is the mean of that face's and the opposite one's. The interface energy is against the bulk semiconductor and the strained contact, whose strain energy is the learned potential's, at the chemical potentials given, which are in the middle of any range that is left free, and against the pure element for any added atoms. That with no reservoir has each cell at the potentials that favour it least, of those that the two crystals allow. A relaxation has settled once its forces are under 0.12 eV/Å and the next step promises under 0.03 eV, or once they are under 0.35 eV/Å and two steps have gained under 0.03 eV.", "check_against_measurements": {"summary": "This method failed its comparison with measurements on such contacts. Against published electron barriers of 13 contacts on GaN and AlN, it was 1.16 eV off (root mean square), though studies of n-type and p-type layers differ by more than that among themselves. Within one study, the difference between two contacts was 1.00 eV off, which is worse than the 0.42 eV of predicting none. AlGaN₂, BN, most compounds and interface energies are unchecked. That comparison came before the search was made to favour stoichiometric faces, and a rerun of most of its cases was still worse than predicting none. The calculated gaps of GaN and AlN are 3.15 and 5.61 eV, against a measured 3.43 (Liu et al., MRS Proceedings) and 6.02 (Physical Review B 82, 075208, 2010). So these values are this method's, and aren't known to be a real contact's.", "properties": {}}, "notes": ["with one cell, the barrier is that of the arrangement found, and another search could give a different one", "on this polar face the barrier is rough, as the potential's slope in the semiconductor's middle is followed in a straight line to the face", "every interface is clean and at 0 K; the search lets the outer 3 to 4 Å of each crystal mix, which for a reactive metal can take up most or all of the contact, as that may be only 11 Å thick", "the search is short and can miss the lowest arrangement, and the barriers have no image lowering or band bending", "the k-mesh is shifted to leave out the zone's centre, so states at a band's very edge aren't sampled; a negative barrier means that the Fermi level lies in the band, and its size is rough", "VASP supplied the band edges' small steps from the k-mesh to the true extrema, and the spin–orbit shift", "in choosing the cells, any more or less N than a stoichiometric face has was priced at whichever end of the semiconductor's range of chemical potentials favours it least", "the search could add or remove outer atoms, so the element that meets the contact needn't be the one that usually ends this face"], "electron_barrier_eV": 2.59, "hole_barrier_eV": 3.02, "hse06_band_gap_eV": 5.61, "interface_energy_J_per_m2": 2.06, "interface_energy_with_no_reservoir_J_per_m2": 2.44, "values_are": "means over the cells", "cells_without_a_result": 0, "barrier_standard_error_eV": 0.27, "barrier_standard_error_is": "from the 0.27 eV by which such a contact's cells usually scatter", "chemical_potentials_against_the_elements_eV": {"Al": -1.63, "N": -1.63, "Hf": -0.59, "Si": -1.18}, "cells": [{"contact_face": "(110)", "contact_strains_percent": [4.0, 0.5], "area_angstrom2": 25.1, "formula": "Al27Hf14N27Si6", "electron_barrier_eV": 2.59, "hole_barrier_eV": 3.02, "interface_energy_J_per_m2": 2.06, "rough_electron_barrier_at_the_opposite_face_eV": 1.87, "k_mesh": [6, 6, 1], "largest_force_eV_per_angstrom": 0.114, "relaxation_settled": true, "thickest_mixed_layer_angstrom": 0.0, "contact_atoms": 20, "contact_atoms_over_3.6_angstrom_from_the_semiconductors": 14, "structure_from_the_learned_potential": {"lattice_angstrom": [[0.0, 5.38, 0.0], [-4.659, -2.69, 0.0], [0.819, 0.468, 37.924]], "species": ["Hf", "Hf", "Hf", "N", "N", "N", "Al", "Al", "Al", "N", "N", "N", "Al", "Al", "Al", "N", "N", "N", "Al", "Al", "Al", "N", "N", "N", "Al", "Al", "Al", "N", "N", "N", "Al", "Al", "Al", "N", "N", "N", "Al", "Al", "Al", "N", "N", "N", "Al", "Al", "Al", "N", "N", "N", "Al", "Al", "Al", "N", "N", "N", "Al", "Al", "Al", "Hf", "Hf", "Hf", "Si", "Si", "Hf", "Hf", "Hf", "Hf", "Si", "Si", "Hf", "Hf", "Hf", "Hf", "Si", "Si"], "cartesian_positions_angstrom": [[-0.028, 3.572, -13.33], [-3.1, 3.541, -12.018], [-1.584, 0.919, -12.016], [-3.04, -0.039, -10.344], [-4.659, -2.617, -10.346], [-1.616, 2.651, -10.331], [-4.655, -0.84, -9.66], [-1.501, 4.454, -9.658], [-3.158, 1.761, -9.648], [-4.657, -0.883, -7.797], [-1.54, 4.475, -7.797], [-3.12, 1.785, -7.792], [-1.557, 2.686, -7.161], [-3.101, -0.004, -7.159], [-0.002, 0.006, -7.159], [-3.104, -0.003, -5.288], [0.0, 0.003, -5.288], [-1.556, 2.688, -5.289], [-0.001, 1.794, -4.664], [-1.552, 4.482, -4.664], [-3.107, 1.792, -4.664], [0.0, 1.793, -2.781], [-1.553, 4.483, -2.781], [-3.106, 1.793, -2.781], [-3.106, 0.0, -2.193], [0.0, 0.0, -2.193], [-1.553, 2.69, -2.193], [-3.106, 0.0, -0.294], [0.0, 0.0, -0.294], [-1.553, 2.69, -0.294], [0.0, 1.793, 0.294], [-1.553, 4.483, 0.294], [-3.106, 1.793, 0.294], [0.0, 1.793, 2.193], [-1.553, 4.483, 2.193], [-3.106, 1.793, 2.193], [-3.106, 0.0, 2.781], [0.0, 0.0, 2.781], [-1.553, 2.69, 2.781], [-3.106, 0.001, 4.686], [0.001, -0.001, 4.686], [-1.553, 2.69, 4.708], [0.009, 1.788, 5.257], [-1.553, 4.495, 5.257], [-3.115, 1.788, 5.26], [-4.64, -0.906, 7.176], [-1.552, -0.875, 7.177], [-3.123, 1.784, 7.184], [-1.55, 2.692, 7.662], [-0.003, 0.004, 7.762], [-3.106, -0.002, 7.762], [-1.547, 2.693, 9.528], [-3.106, -0.005, 9.732], [-0.005, 0.004, 9.734], [-3.032, 1.836, 10.202], [-0.077, 1.837, 10.239], [-1.555, 4.396, 10.238], [-4.609, 2.646, 12.378], [-3.123, 0.062, 12.38], [-1.529, 2.704, 13.37], [-1.532, 0.014, 14.583], [-3.859, -1.338, 14.585], [-3.863, 1.355, 15.347], [-2.265, 3.968, 16.855], [-0.799, 1.429, 16.857], [-3.861, 1.356, 18.293], [-1.531, 0.009, 19.145], [-3.86, -1.335, 19.145], [-1.53, 2.701, 19.977], [-4.587, 2.617, 21.438], [-3.128, 0.091, 21.438], [-1.534, 2.699, 22.942], [-3.86, -1.339, 23.713], [-1.534, 0.01, 23.713]]}, "structure_relaxed_in_r2scan": {"lattice_angstrom": [[0.0, 5.38, 0.0], [-4.659, -2.69, 0.0], [0.841, 0.482, 37.902]], "species": ["Hf", "Hf", "Hf", "N", "N", "N", "Al", "Al", "Al", "N", "N", "N", "Al", "Al", "Al", "N", "N", "N", "Al", "Al", "Al", "N", "N", "N", "Al", "Al", "Al", "N", "N", "N", "Al", "Al", "Al", "N", "N", "N", "Al", "Al", "Al", "N", "N", "N", "Al", "Al", "Al", "N", "N", "N", "Al", "Al", "Al", "N", "N", "N", "Al", "Al", "Al", "Hf", "Hf", "Hf", "Si", "Si", "Hf", "Hf", "Hf", "Hf", "Si", "Si", "Hf", "Hf", "Hf", "Hf", "Si", "Si"], "cartesian_positions_angstrom": [[-0.045, 3.564, -13.348], [-3.125, 3.524, -12.014], [-1.606, 0.918, -12.016], [-3.039, -0.038, -10.274], [-4.659, -2.613, -10.277], [-1.62, 2.652, -10.295], [-4.657, -0.835, -9.666], [-1.5, 4.454, -9.667], [-3.164, 1.759, -9.652], [-4.659, -0.883, -7.766], [-1.54, 4.476, -7.766], [-3.114, 1.788, -7.76], [-1.555, 2.688, -7.172], [-3.1, -0.004, -7.176], [0.0, 0.007, -7.175], [-3.103, -0.001, -5.275], [0.0, 0.003, -5.275], [-1.554, 2.689, -5.273], [0.001, 1.794, -4.68], [-1.552, 4.483, -4.68], [-3.106, 1.793, -4.68], [0.0, 1.793, -2.781], [-1.553, 4.483, -2.781], [-3.106, 1.793, -2.781], [-3.106, 0.0, -2.193], [0.0, 0.0, -2.193], [-1.553, 2.69, -2.193], [-3.106, 0.0, -0.294], [0.0, 0.0, -0.294], [-1.553, 2.69, -0.294], [0.0, 1.793, 0.294], [-1.553, 4.483, 0.294], [-3.106, 1.793, 0.294], [0.0, 1.793, 2.193], [-1.553, 4.483, 2.193], [-3.106, 1.793, 2.193], [-3.106, 0.0, 2.781], [0.0, 0.0, 2.781], [-1.553, 2.69, 2.781], [-3.106, 0.0, 4.672], [-0.0, -0.0, 4.672], [-1.554, 2.689, 4.692], [0.009, 1.788, 5.271], [-1.554, 4.494, 5.272], [-3.116, 1.788, 5.275], [-4.643, -0.907, 7.168], [-1.554, -0.877, 7.168], [-3.124, 1.783, 7.175], [-1.551, 2.691, 7.694], [-0.005, 0.002, 7.801], [-3.107, -0.005, 7.8], [-1.548, 2.692, 9.536], [-3.106, -0.006, 9.73], [-0.005, 0.003, 9.73], [-3.028, 1.839, 10.24], [-0.085, 1.839, 10.301], [-1.556, 4.385, 10.297], [-4.607, 2.628, 12.401], [-3.127, 0.078, 12.401], [-1.521, 2.704, 13.342], [-1.531, 0.012, 14.589], [-3.858, -1.335, 14.59], [-3.857, 1.357, 15.358], [-2.261, 3.972, 16.867], [-0.8, 1.429, 16.866], [-3.858, 1.355, 18.28], [-1.529, 0.011, 19.146], [-3.859, -1.336, 19.147], [-1.528, 2.701, 19.974], [-4.59, 2.608, 21.432], [-3.137, 0.097, 21.431], [-1.522, 2.707, 22.934], [-3.856, -1.329, 23.702], [-1.527, 0.012, 23.705]]}}], "notes_on_the_results": {"notes": ["the search could add or remove atoms at the chemical potentials given, as if from a reservoir, and the interface energy includes what that gained; had the two crystals been their only source, with pure elements left over, the same cells would give 2.44 J/m², or less if those elements reacted in turn"]}, "run_times": ["structure search with the learned potential PET-MAD, 4 runs (74 to 174 atoms): 377 to 842 s each on 16 vCPUs (AMD EPYC).", "r²SCAN relaxation in our DFT code (74 atoms): 109 s on 16 vCPUs (AMD EPYC).", "r²SCAN single point in our DFT code (74 atoms): 180 s on 16 vCPUs (AMD EPYC)."]}